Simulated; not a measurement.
{"formula": "Ir2Zn5", "space_group": "C2/c", "property": "optical response and colour of a metal", "method": {"name": "r²SCAN", "program": "dft", "known_error": "In our tests on 21 metals, its reflectance near 633 nm missed the measured one by 4 percentage points in the median, but by 19 to 28 in copper, TiN and AuAl₂, and in an earlier test by 38 in VN."}, "notes": ["The spectrum is that of independent particles, without local fields or spin–orbit coupling. The free electrons' damping isn't calculated, but taken as 0.1 eV. The transitions between bands are smeared by 0.1 eV, and their lifetimes, which would smooth peaks and dips, are left out.", "A reflectance is a flat surface's at normal incidence, and the colour is that of its mirror reflection in daylight. They and ε are means over polarisations. The film is free-standing and has that mean ε, and the sunlight is AM1.5G. The sphere is far smaller than the wavelength, and a value for a range is a mean over photon energy.", "The lowest plasmon is taken as the first energy at which ε₁ rises through zero with an ε₂ under 2, or under 5 if that zero is sharp. The strongest peak of energy loss can lie far higher. Over 8 eV ε₁ often grazes zero, so the plasmon can be many eV wide, and another zero could have counted. Its energy hasn't been tested against measurement."], "structure": {"cell": {"a": 12.461, "b": 4.5, "c": 7.048, "beta": 97.39}, "sites": [["Ir", "8f", 0.0835, 0.1892, 0.1056], ["Zn", "4e", 0, 0.7008, 0.25], ["Zn", "8f", 0.1258, 0.3146, 0.4598], ["Zn", "8f", 0.2133, 0.1623, 0.8274]], "relaxed_in": "r²SCAN", "starting_structure": "a calculated one from the Alexandria database"}, "values": {"unscreened_plasma_energy_of_free_electrons_eV": 4.13, "least_unscreened_plasma_energy_over_polarisations_eV": 3.21, "polarisation_of_plasmon_and_onset": "in the direction in which the crystal conducts best", "lowest_plasmon_eV": 16.38, "interband_onset_eV": null, "reflectance_percent": {"450 nm": 48, "550 nm": 54, "633 nm": 55, "650 nm": 55}, "permittivity_at_633_nm": {"ε1": -1.2, "ε2": 19}, "interband_ε2": {"0.5 eV": 48, "0.75 eV": 46, "1 eV": 36, "1.25 eV": 32, "1.5 eV": 26, "2 eV": 19, "3 eV": 11, "5 eV": 11}, "plasmonic_quality_−ε1/ε2_at_633_nm": 0.07, "colour_CIELAB": {"L*": 78, "a*": -2, "b*": 5, "C*": 5}, "sunlight_absorbed_by_an_opaque_piece_percent": 42, "daylight_through_a_10_nm_film_percent": 25, "width_of_hyperbolic_range_eV": 0.0, "absorption_of_a_small_sphere_in_water_um2_per_um3": {"400 to 700 nm": 17, "700 to 1350 nm": 4.9}, "mean_interband_ε2_from_800_to_2500_nm": 37}, "ground_state": {"method": "r²SCAN", "program": "dft", "energy_above_hull_meV_per_atom": 54, "magnetic_order": "none"}, "notes_on_the_results": {"notes": ["The free electrons' plasma energy is 4.13 eV (4.6 along b, 4.5 perpendicular to the ab plane and 3.2 along a). The plasmon is given for light polarised in the direction in which the crystal conducts best. That polarisation's ε₁ first rises through zero at 3.63 eV, but with an ε₂ of 10 that is too damped to count as a plasmon. The lowest zero that is sharp, or has little loss, is the plasmon at 16.38 eV.", "For light polarised in the direction in which the crystal conducts best, the ε₂ of the transitions between bands is already over 1 at 0.3 eV, the lowest energy that is looked at, so no onset is given. A clear window, in which it stays under 1 just above the plasmon, is looked for only where the plasmon lies under 5 eV.", "At 633 nm, by axis, ε is −5.2 + 22i along b, −3.1 + 17i at 27° from c and 4.6 + 19i at 20° from a. Depending on the polarisation, the reflectance runs from 50 to 60%, a contrast of 10 points.", "The absorption of a small sphere of it in water has no strong, clear peak between 0.5 and 5 eV, but rises to 46 μm² per μm³ by 5 eV. The sphere's plasmon needs ε₁ near −3.5 and a small ε₂.", "From 0.47 eV to 2.38 eV, ε₁ is negative for one polarisation and positive for another, and that is the widest of several such stretches. But to count as hyperbolic it has to be larger in size than ε₂ in both, and no such range is 0.05 eV wide. Within that stretch it comes nearest at 0.64 eV, where ε is −37 + 63i nearly perpendicular to the ab plane and 15 + 41i at 3° from a."]}, "run_times": {"this_property": ["r²SCAN single point with independent-particle optics (14 atoms, 360 k-points, 176 bands, k·p interpolation between the k-points): 71 s on 16 vCPUs (AMD EPYC)."]}}